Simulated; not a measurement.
{"formula": "Fe4Al2C", "space_group": "I4_1/amd", "property": "band gap", "method": {"name": "HSE06, without phonons or spin–orbit coupling", "program": "dft", "known_error": "In our tests HSE06 closed several narrow gaps, of up to 0.3 eV, and an optical one of 0.75 eV. A zero can also be false where the real crystal has a lower symmetry."}, "notes": ["The remaining notes are on the crystal's structure and ground state.", "r²SCAN puts the magnetic metals Cr, Fe and Co too low in energy beside many of their compounds, so one that has been made can seem unstable, most of all where that element is among its competing phases.", "r²SCAN can give a metal moments that are too large, or that the real one lacks, and can choose the wrong order."], "caution": "The crystal's structure or ground state is in some doubt; see the notes after the results.", "values": {"band_gap_eV": 0.0}, "structure": {"origin_choice": 2, "cell": {"a": 3.831, "c": 21.593}, "sites": [["Fe", "8e", 0, 0.25, 0.1238], ["Fe", "8e", 0, 0.25, 0.7852], ["Al", "8e", 0, 0.25, 0.2947], ["C", "4a", 0, 0.75, 0.125]], "relaxed_in": "r²SCAN", "starting_structure": "a calculated one, made by putting other elements into a structure from the Materials Project or the Crystallography Open Database and relaxing it with the learned potential PET-OMat"}, "ground_state": {"method": "r²SCAN", "program": "dft", "energy_above_hull_meV_per_atom": 123, "band_gap_eV": 0.0, "magnetic_order": "ferrimagnetic", "kind_of_order_is_decided_in_this_method": false}, "notes_on_the_results": {"notes": ["Neither spin has a gap at the Fermi level in HSE06.", "HSE06's result is from a start with a U on the d or f orbitals (but none in the result), which ends 5 meV per atom below the usual start, with no atom moved.", "The remaining notes are on the crystal's structure and ground state.", "The magnetic order is undecided, since the lowest states are too close to rank with confidence.", "In its magnetic order, a distortion strains the crystal by up to 0.5% and shifts atoms by up to 0.04 Å, which is averaged out in the structure that is given."]}, "run_times": {"this_property": ["HSE06 single point with band energies, 2 runs (14 atoms, 147 k-points, bands at 11 k-points, spin-polarised): 1.9 to 2.3 min each on 16 vCPUs (AMD EPYC).", "HSE06 single point (14 atoms, 147 k-points, spin-polarised): 70 s on 16 vCPUs (AMD EPYC).", "Together these used 86 vCPU-minutes."]}}